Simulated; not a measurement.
{"property": "core-level binding energies and their shifts (XPS)", "surface": "bare RuAl(110)", "species": "Si2Cl6 (hexachlorodisilane), after a reaction on the surface. It is split into Cl3Si2 (bonded to the surface's Ru) and 3 × Cl (bonded to the surface's Al and Ru). Within the adsorbate 3 Si–Cl bonds opened.", "structure_from": "r²SCAN+rVV10 in our DFT code relaxed it, after a search with a learned potential. That search was for the whole adsorbate and met this product on the way, so other products may lie lower, and the barrier to it wasn't calculated. In that functional it lies at -6.20 eV from the clean slab and the free adsorbate.", "series": ["Core levels of the products of the adsorption of Si2Cl6 on bare silicides and aluminides, changing the compound"], "slab": "The slab was cut from the bulk crystal, with 4 atomic layers. The lowest 2 are held at the bulk's places. Here its cell has 32 Ru, 32 Al, 2 Si and 6 Cl in all, on 1.00 nm², which makes 1.00 of the added species per nm².", "definition": "A binding energy is the energy that takes one electron out of that atom's core shell, with the other electrons relaxed and the nuclei held, as in the main line of an X-ray photoelectron spectrum (XPS). It counts from the Fermi level. For a shift from a gas, the clean face's work function is added. A shift is this line less the other, so that a positive one is a higher binding energy. Its initial-state part is the change in the depth of the shell's Kohn–Sham level without a hole, and its final-state part is the rest, which is negative where the hole is better screened. Satellites, multiplets and vibrations are left out.", "method": "Plane-wave PAW DFT in VASP 6.6.1, in r²SCAN, RPBE and PBEsol, all on that one structure, with a cutoff of 450 eV, real-space projectors, Gaussian smearing of 0.15 eV, a Γ-centred 3×3 mesh, and the Coulomb kernel cut off across the vacuum. The PAW files are Ru, Al_GW, Si_GW and Cl_GW. Each energy is the difference of two self-consistent total energies, with and without the hole (ΔSCF). The hole is spherical and has no spin, and the rest of the core is frozen. The runs have no spin. The electron goes to the Fermi level. Our own classical correction, for a charge and its mirror image with the calculated dipole, takes out the repulsion of the hole's periodic images. Charges are Bader's, from critic2, and count the hole's own. They're only a rough guide to a shift, since a hole makes its atom's basin swell, and the border between two atoms of one element moves easily. So a species' gain of Bader electrons overstates what the hole draws from the slab, most of all where its atom is bonded to the surface. A bond here is a distance within about 0.4 Å of the sum of two covalent radii.", "scale": "The calculation gives only differences, so each functional is made to match one measured line of each element, which no shift depends on: Si 2p3/2 at 107.1 eV in SiH4 gas (our estimate from the 107.3 eV that Ozaki et al., 2016 give for Si 2p, which we take for the doublet's centre); Cl 2p3/2 at 207.39 eV in HCl gas (as given by Beach, 1985); Ru 3d5/2 at 280 eV from the Fermi level in ruthenium (as given by the X-Ray Data Booklet); Al 2p3/2 at 72.7 eV from the Fermi level in aluminium (as given by Preobrajenski et al., 2021).", "known_errors": "Our lab check was on faces of metals, clean and with atoms or small molecules. r²SCAN missed 19 measured shifts of the substrate's own top atoms by 0.07 eV on average, or 20% of their mean size (RPBE by 0.06 eV and PBEsol by 0.06 eV), and by 0.1 at most, and had the right sign in 15 of the 15 of 0.2 eV or more. It missed 34 binding energies by 0.20 eV on average, or 0.05% (RPBE by 0.26 eV and PBEsol by 0.27 eV), and by 0.7 at most. In a change of those from one species or surface to another it missed by 0.29 eV, or 23% of the changes' mean size. That met our own marks. It had no case like this one, with such a species on this sort of substrate, so these values' errors may be larger. The scale of Ru and Al is set in a metallic crystal, and carries over to other materials less well. On such scales r²SCAN's binding energies of gases were off from measurements by -0.1 to +0.1 eV for Sn, -1.2 to -0.3 eV for Ti, -1.1 to -0.3 eV for Cr, +0.3 to +0.4 eV for Fe and +0.2 to +0.9 eV for Co (at most 0.3%), and no other element was tested. A distance between such a line and another element's has that error too, and shifts between like compounds should be surer. On the molecules by which we chose the PAW files, r²SCAN's shifts differed on average from those of all-electron PySCF, whose whole core relaxes, by 0.18 eV for Si (7%; 6 molecules; 0.11 eV in the final-state part alone), 0.09 eV for Cl (3%; 7 molecules; 0.03 eV in the final-state part alone), 0.34 eV for Ru (5%; 3 molecules; 0.07 eV in the final-state part alone) and 0.15 eV for Al (6%; 6 molecules; 0.09 eV in the final-state part alone). In tests on Al, Cu or Ru, a line moved by 0.02 eV on average and 0.07 at most with the holes twice as far apart, at the same coverage (6 holes, in PBEsol); by 0.01 eV on average and 0.02 at most with a finer k-mesh (6 holes, in PBEsol); by 0.04 eV on average and 0.14 at most with a cutoff of 600 eV and exact projectors (6 holes, in r²SCAN). At the top of a tall species the holes' distance moved one by 0.11 eV. No thicker slab of a metal was tested. No shift of a surface species from a free molecule was checked against measurements, and such a one also has the error of the face's vacuum level. The lines are for this coverage, and include the field of the species in the other cells. In three PBEsol tests outside metals, a quarter of the coverage moved a line by 0.14 to 0.37 eV, or 14 to 27% of the species' change to the vacuum level. A line also depends on its structure: bonds 0.02 Å shorter moved one molecule's Hf 4f by 0.22 eV.", "not_calculated": "The lines of 1 further sort of atom in or beside the species.", "substrate": {"about": "Its own lines are of a hole in a supercell of 128 atoms of the bulk crystal, at the slab's calculated lattice. The scales' crystals have lattices of their own, so even a pure metal's line can differ a little from the one that sets its scale.", "binding_energy_eV": {"Ru 3d5/2": {"r²SCAN": 278.67, "RPBE": 278.71, "PBEsol": 278.68}, "Al 2p3/2": {"r²SCAN": 71.62, "RPBE": 71.71, "PBEsol": 71.67}}, "clean_face's_work_function_eV": {"r²SCAN": 4.75, "RPBE": 4.58, "PBEsol": 4.8}, "work_function_with_the_species_in_r²SCAN_eV": 5.1}, "lines": [{"line": "Si 2p3/2", "atom": "Si1", "which_is": "Si in ClSi, bonded to Cl, and to 2 Ru of the surface", "atoms_like_it_with_itself": 1, "bond_lengths_ang": {"Cl": [2.03], "surface Ru": [2.22, 2.27]}, "height_over_the_clean_face's_outermost_heavy_atom_ang": 1.8, "binding_energy_eV": {"r²SCAN": 100.15, "RPBE": 100.17, "PBEsol": 100.27}, "shifts": [{"from": "free Si2Cl6's Si bonded to 3 Cl and Si", "eV": {"r²SCAN": -4.29, "RPBE": -4.21, "PBEsol": -3.99}, "initial-state_part_in_r²SCAN_eV": -1.35, "final-state_part_in_r²SCAN_eV": -2.94}], "in_r²SCAN": {"bader_charge_without_and_with_the_hole_e": [1.32, 0.29], "species'_gain_of_bader_electrons_with_the_hole": 1.76, "correction_for_the_hole's_images_already_included_eV": 0.0}}, {"line": "Cl 2p3/2", "atom": "Cl2", "which_is": "Cl, bonded to Al and 2 Ru of the surface", "atoms_like_it_with_itself": 3, "bond_lengths_ang": {"surface Al": [2.34], "surface Ru": [2.45, 2.48]}, "height_over_the_clean_face's_outermost_heavy_atom_ang": 1.9, "binding_energy_eV": {"r²SCAN": 198.99, "RPBE": 199.03, "PBEsol": 199.1}, "shifts": [{"from": "free Si2Cl6's Cl bonded to Si", "eV": {"r²SCAN": -2.72, "RPBE": -2.72, "PBEsol": -2.52}, "initial-state_part_in_r²SCAN_eV": 0.32, "final-state_part_in_r²SCAN_eV": -3.04}], "in_r²SCAN": {"bader_charge_without_and_with_the_hole_e": [-0.6, -0.1], "species'_gain_of_bader_electrons_with_the_hole": 0.62, "range_of_the_like_atoms'_initial-state_shifts_from_this_one_eV": [-0.12, 0.11], "correction_for_the_hole's_images_already_included_eV": 0.0}}, {"line": "Si 2p3/2", "atom": "Si3", "which_is": "Si in Cl2Si, bonded to 2 Cl, and to 2 Ru of the surface", "atoms_like_it_with_itself": 1, "bond_lengths_ang": {"Cl": [2.09, 2.1], "surface Ru": [2.32, 2.37]}, "height_over_the_clean_face's_outermost_heavy_atom_ang": 2.0, "binding_energy_eV": {"r²SCAN": 100.67, "RPBE": 100.67, "PBEsol": 100.72}, "shifts": [{"from": "free Si2Cl6's Si bonded to 3 Cl and Si", "eV": {"r²SCAN": -3.77, "RPBE": -3.7, "PBEsol": -3.53}, "initial-state_part_in_r²SCAN_eV": -1.16, "final-state_part_in_r²SCAN_eV": -2.61}], "in_r²SCAN": {"bader_charge_without_and_with_the_hole_e": [1.74, 0.81], "species'_gain_of_bader_electrons_with_the_hole": 1.48, "correction_for_the_hole's_images_already_included_eV": -0.01}}, {"line": "Cl 2p3/2", "atom": "Cl4", "which_is": "Cl in Cl2Si, bonded to Si", "atoms_like_it_with_itself": 2, "bond_lengths_ang": {"Si": [2.1]}, "height_over_the_clean_face's_outermost_heavy_atom_ang": 3.3, "binding_energy_eV": {"r²SCAN": 198.73, "RPBE": 198.75, "PBEsol": 198.78}, "shifts": [{"from": "free Si2Cl6's Cl bonded to Si", "eV": {"r²SCAN": -2.98, "RPBE": -3.0, "PBEsol": -2.84}, "initial-state_part_in_r²SCAN_eV": -0.83, "final-state_part_in_r²SCAN_eV": -2.15}], "in_r²SCAN": {"bader_charge_without_and_with_the_hole_e": [-0.75, -0.06], "species'_gain_of_bader_electrons_with_the_hole": 0.86, "correction_for_the_hole's_images_already_included_eV": -0.05}}, {"line": "Cl 2p3/2", "atom": "Cl5", "which_is": "Cl in ClSi, bonded to Si", "atoms_like_it_with_itself": 1, "bond_lengths_ang": {"Si": [2.03]}, "height_over_the_clean_face's_outermost_heavy_atom_ang": 3.8, "binding_energy_eV": {"r²SCAN": 199.41, "RPBE": 199.4, "PBEsol": 199.42}, "shifts": [{"from": "free Si2Cl6's Cl bonded to Si", "eV": {"r²SCAN": -2.3, "RPBE": -2.36, "PBEsol": -2.2}, "initial-state_part_in_r²SCAN_eV": -0.09, "final-state_part_in_r²SCAN_eV": -2.21}], "in_r²SCAN": {"bader_charge_without_and_with_the_hole_e": [-0.73, -0.06], "species'_gain_of_bader_electrons_with_the_hole": 1.01, "correction_for_the_hole's_images_already_included_eV": -0.06}}, {"line": "Ru 3d5/2", "atom": "Ru6", "which_is": "surface Ru bonded to 6 Al and 4 Ru, and to 2 Cl of the species", "atoms_like_it_with_itself": 1, "bond_lengths_ang": {"Al": [2.62, 2.63, 2.63, 2.65, 2.65, 2.66], "Ru": [2.91, 2.93, 3.04, 3.06], "species Cl": [2.45, 2.47]}, "height_over_the_clean_face's_outermost_heavy_atom_ang": 0.1, "binding_energy_eV": {"r²SCAN": 278.98, "RPBE": 279.0, "PBEsol": 278.98}, "shifts": [{"from": "the substrate's own line", "eV": {"r²SCAN": 0.32, "RPBE": 0.29, "PBEsol": 0.3}, "initial-state_part_in_r²SCAN_eV": 0.46, "final-state_part_in_r²SCAN_eV": -0.14}], "in_r²SCAN": {"bader_charge_without_and_with_the_hole_e": [-1.23, -1.14], "correction_for_the_hole's_images_already_included_eV": 0.0}}, {"line": "Al 2p3/2", "atom": "Al7", "which_is": "surface Al bonded to 6 Ru and 4 Al, and to Cl of the species", "atoms_like_it_with_itself": 3, "bond_lengths_ang": {"Ru": [2.51, 2.51, 2.52, 2.52, 2.65, 2.69], "Al": [2.88, 2.95, 3.0, 3.0], "species Cl": [2.33]}, "height_over_the_clean_face's_outermost_heavy_atom_ang": -0.1, "binding_energy_eV": {"r²SCAN": 72.24, "RPBE": 72.31, "PBEsol": 72.27}, "shifts": [{"from": "the substrate's own line", "eV": {"r²SCAN": 0.63, "RPBE": 0.6, "PBEsol": 0.6}, "initial-state_part_in_r²SCAN_eV": 0.72, "final-state_part_in_r²SCAN_eV": -0.09}], "in_r²SCAN": {"bader_charge_without_and_with_the_hole_e": [1.95, 0.66], "range_of_the_like_atoms'_initial-state_shifts_from_this_one_eV": [0.0, 0.33], "correction_for_the_hole's_images_already_included_eV": 0.0}}, {"line": "Ru 3d5/2", "atom": "Ru8", "which_is": "surface Ru bonded to 6 Al and 4 Ru, and to Si and Cl of the species", "atoms_like_it_with_itself": 2, "bond_lengths_ang": {"Al": [2.58, 2.6, 2.63, 2.65, 2.72, 2.74], "Ru": [2.91, 3.01, 3.06, 3.14], "species Si": [2.37], "species Cl": [2.48]}, "height_over_the_clean_face's_outermost_heavy_atom_ang": 0.2, "binding_energy_eV": {"r²SCAN": 279.04, "RPBE": 279.06, "PBEsol": 279.03}, "shifts": [{"from": "the substrate's own line", "eV": {"r²SCAN": 0.38, "RPBE": 0.35, "PBEsol": 0.35}, "initial-state_part_in_r²SCAN_eV": 0.37, "final-state_part_in_r²SCAN_eV": 0.01}], "in_r²SCAN": {"bader_charge_without_and_with_the_hole_e": [-1.49, -1.38], "range_of_the_like_atoms'_initial-state_shifts_from_this_one_eV": [0.0, 0.07], "correction_for_the_hole's_images_already_included_eV": 0.0}}, {"line": "Ru 3d5/2", "atom": "Ru9", "which_is": "surface Ru bonded to 6 Al and 4 Ru, and to 2 Si of the species", "atoms_like_it_with_itself": 1, "bond_lengths_ang": {"Al": [2.56, 2.57, 2.6, 2.64, 2.68, 2.71], "Ru": [3.01, 3.04, 3.06, 3.08], "species Si": [2.22, 2.32]}, "height_over_the_clean_face's_outermost_heavy_atom_ang": 0.1, "binding_energy_eV": {"r²SCAN": 279.36, "RPBE": 279.35, "PBEsol": 279.29}, "shifts": [{"from": "the substrate's own line", "eV": {"r²SCAN": 0.69, "RPBE": 0.64, "PBEsol": 0.61}, "initial-state_part_in_r²SCAN_eV": 0.48, "final-state_part_in_r²SCAN_eV": 0.21}], "in_r²SCAN": {"bader_charge_without_and_with_the_hole_e": [-2.2, -2.01], "correction_for_the_hole's_images_already_included_eV": 0.0}}], "agreement_of_the_functionals": {"shifts_whose_sign_they_agree_on": 9, "shifts_whose_sign_they_disagree_on": 0, "their_mean_span": "0.14 eV, or 7% of the shifts' mean size"}, "clean_face's_top_atoms'_binding_energies_in_r²SCAN_eV": ["Ru bonded to 6 Al and 4 Ru, 0.0 Å deep: 278.53", "Al bonded to 6 Ru and 4 Al, 0.0 Å deep: 71.71", "Al bonded to 8 Ru and 6 Al, 2.1 Å deep: 71.68", "Ru bonded to 8 Al and 6 Ru, 2.1 Å deep: 278.81"], "structure": {"about": "In Å, with z along the outward normal. The atoms with lines are numbered, and the rest of the species and the slab's nearest atoms follow.", "cell_ang": [[11.907, 0.0, 0.0], [-5.954, 8.42, 0.0], [0.0, 0.0, 21.0]], "atoms": ["Si1 0.00 0.00 0.00", "Cl2 -6.01 -0.78 0.10", "Si3 -2.91 0.19 0.16", "Cl4 -3.03 -1.44 1.48", "Cl5 0.25 0.07 2.01", "Ru6 -7.39 0.16 -1.69", "Al7 3.02 2.35 -1.88", "Ru8 -4.49 0.19 -1.61", "Ru9 -1.48 0.11 -1.65", "Cl -3.05 1.78 1.51", "Cl 3.08 1.10 0.08", "Cl 0.06 3.61 0.08", "Ru 1.59 0.10 -1.61", "Al -5.93 -2.00 -1.90", "Al 0.04 2.17 -1.84", "Ru 1.52 4.38 -1.78", "Ru -1.45 4.34 -1.77", "Ru 4.50 2.26 -3.90", "Ru 4.47 4.41 -1.85", "Ru 1.52 2.24 -3.89", "Al -2.99 -1.96 -1.85", "Al -2.94 2.25 -1.83", "Al -5.93 2.34 -1.84", "Al -8.86 -2.01 -1.86", "Al 0.07 -2.01 -1.83", "Al -5.94 0.16 -3.90", "Al -8.87 0.15 -3.91", "Al -2.97 0.15 -3.89", "Al 0.05 0.14 -3.89", "Al 3.00 4.36 -3.94", "Ru -1.45 -1.95 -3.89", "Ru -7.40 -1.96 -3.91", "Ru -4.43 2.24 -3.89", "Ru -1.45 2.23 -3.89", "Ru -4.43 -1.95 -3.91"]}, "run_times": ["the ground state of a slab in VASP, in PBEsol and then RPBE and then r²SCAN (72 atoms): 1,282 s on 16 vCPUs (AMD EPYC).", "a core hole of a slab in VASP, in PBEsol and then RPBE and then r²SCAN, 9 runs (72 atoms): 819 to 1,742 s each on 16 vCPUs (AMD EPYC, Intel Xeon)."]}